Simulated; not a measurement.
{"formula": "Sr2FeMoO6", "space_group": "I4/m", "property": "Bader charges", "method": {"name": "r²SCAN+U (U = 2.5 eV on Fe and 2.7 eV on Mo), with Bader's analysis of the density", "program": "our DFT code", "known_error": "In our tests on over 100 crystals, our DFT code's and VASP's mean charges of an element differed by 0.01 e in the median, and by about 0.3 e at most, in perchlorates, where our DFT code's match a calculation with all the electrons."}, "notes": ["A Bader charge is not an oxidation state: in a salt it's usually smaller, and in an alloy it also counts how the atoms share the space.", "Our own script averages the atoms' charges, and gives any maximum of the density on a bond between two like atoms of a non-metal or metalloid to those atoms.", "The remaining notes are on the crystal's structure and ground state.", "The gap in r²SCAN+U may be too narrow, but a U on Mo or W can also open a gap in a crystal that is really a metal.", "r²SCAN+U can choose the wrong magnetic order, or give one to a crystal that really has none."], "caution": "The crystal's structure or ground state is in some doubt; see the notes after the results.", "values": {"mean_charges_e": {"Sr": 1.63, "Fe": 1.93, "Mo": 2.65, "O": -1.31}, "mean_basin_volumes_Å3": {"Sr": 15.7, "Fe": 7.4, "Mo": 9.0, "O": 12.6}}, "structure": {"cell": {"a": 5.608, "c": 7.861}, "sites": [["Sr", "4d", 0, 0.5, 0.25], ["Fe", "2a", 0, 0, 0], ["Mo", "2b", 0, 0, 0.5], ["O", "4e", 0, 0, 0.2583], ["O", "8h", 0.2147, 0.2866, 0]], "relaxed_in": "r²SCAN+U (U = 2.5 eV on Fe and 2.7 eV on Mo)", "starting_structure": "a calculated one from the Materials Project"}, "ground_state": {"method": "r²SCAN+U", "program": "our DFT code", "energy_above_hull_meV_per_atom": 10, "magnetic_order": "antiferromagnetic", "kind_of_order_is_decided_in_this_method": false}, "notes_on_the_results": {"notes": ["The remaining notes are on the crystal's structure and ground state.", "The crystal lies 10 meV per atom above another structure of this formula, one from our own calculations in space group P2_1/c.", "The magnetic order is undecided, since the lowest states are too close to rank with confidence."]}, "run_times": {"this_property": ["Our DFT code, r²SCAN+U single point with Bader charges (40 atoms, 128 k-points, spin-polarised): 42 s on 16 vCPUs (AMD EPYC)."]}}